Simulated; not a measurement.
{"formula": "Ni2CuZn4", "space_group": "I4/mmm", "property": "plasma frequency and Fermi velocity", "method": {"name": "r²SCAN", "program": "The DFT code and BoltzTraP2 26.3.1", "known_error": "In our tests on 28 metals, its plasma frequencies missed the measured ones by 13% in the median and were mostly too high, most of all in the magnets Fe and FeSn, at 1.7 and 2.6 times the measured."}, "notes": ["BoltzTraP2 interpolated the bands from 3610 irreducible k-points. The sums over the Fermi surface are at 300 K, without spin–orbit coupling. The plasma frequency is Drude's, unscreened. All electrons are taken to have one mean free path λ, which isn't calculated. Correlations that make electrons heavier are left out."], "structure": {"cell": {"a": 5.773, "c": 5.512}, "sites": [["Ni", "4c", 0, 0.5, 0], ["Cu", "2a", 0, 0, 0], ["Zn", "8f", 0.25, 0.25, 0.25]], "relaxed_in": "r²SCAN", "starting_structure": "a calculated one from the Alexandria database"}, "values": {"plasma_frequency_eV": 5.57, "rms_fermi_velocity_1e5_m_per_s": 6.78, "resistivity_times_mean_free_path_1e-16_ohm_m2": 11.4, "lowest_plasma_frequency_eV": 4.26, "highest_plasma_frequency_eV": 6.12, "resistivity_times_mean_free_path_along_best_axis_1e-16_ohm_m2": 9.78, "resistivity_times_mean_free_path_along_worst_axis_1e-16_ohm_m2": 16.8}, "ground_state": {"method": "r²SCAN", "program": "dft", "energy_above_hull_meV_per_atom": 55, "magnetic_order": "none"}, "notes_on_the_results": {"notes": ["The plasma frequency is 6.12 eV in the ab plane and 4.26 along c, with a root mean square of 5.57. On their own k-mesh, these sums have 0.34 states per eV and atom at the Fermi level.", "The resistivity times λ is 9.78 × 10⁻¹⁶ Ω m² in the ab plane and 16.8 along c, with a harmonic mean of 11.4."]}, "run_times": {"this_property": ["r²SCAN single point with band energies, 2 runs (7 atoms, 8×8×8 k-mesh): 12 s (bands at 84 k-points) and 18 s (bands at 196 k-points) on 4 vCPUs (AMD EPYC).", "r²SCAN single point with band energies, 8 runs (7 atoms, 8×8×8 k-mesh): from 9 s (bands at 550 k-points) to 16 s (bands at 1,805 k-points) on 16 vCPUs (AMD EPYC), summing to 94 s.", "BoltzTraP2, band interpolation and Boltzmann transport, 4 runs (7 atoms, 4 bands): from 18 s (84 irreducible k-points) to 33 s (1,330 irreducible k-points) on 4 vCPUs (Intel Xeon), summing to 96 s.", "BoltzTraP2, band interpolation and Boltzmann transport (7 atoms, 4 bands, 3,610 irreducible k-points): 73 s on 32 vCPUs (Intel Xeon).", "Together these used 72 vCPU-minutes."]}}